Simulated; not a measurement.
{"formula": "C9H6CoN6O2", "space_group": "C2/m", "property": "effective masses", "method": {"name": "r²SCAN+rVV10 without spin–orbit coupling or phonons, as the bare bands' conductivity masses, averaged over each edge's carriers at 300 K", "program": "The DFT code and BoltzTraP2 26.3.1", "known_error": "We have no test on magnets or on bands as narrow as its electrons' and holes', whose masses depend strongly on the functional, and whose real carriers often hop as small polarons."}, "notes": ["The layers lie in the bc plane.", "A carrier's mass is the harmonic mean over directions.", "The distance to the next band is the least at one k-point, among the states within 0.1 eV of the edge.", "A density-of-states mass is that of one band with both spins which would hold as many carriers.", "The moments are held in their order, which a real crystal may have lost at 300 K. Another order, even of nearly the same energy, can halve or double a heavy mass.", "Values are capped at 50 mₑ. A heavier mass is only rough, and the interpolation's noise can make it far too light.", "Coordinates of k are in the reciprocal axes of the conventional cell.", "The remaining notes are on the crystal's structure and ground state.", "r²SCAN makes azides too stable beside N₂. So an azide can seem stable though the real one would release energy by giving off N₂.", "Without a U, the gap in r²SCAN+rVV10 of a compound with moments on an open d shell can be several times too narrow.", "r²SCAN+rVV10 can choose the wrong magnetic order, or give one to a crystal that really has none."], "caution": "Some of these results are doubtful; see the notes after them.", "values": {"electron_mass_mₑ": 30, "electron_masses_by_direction_mₑ": {"along [10−1]": 16, "at 16° from [101]": 35, "along b": "over 50"}, "electron_mass_within_layers_mₑ": 32, "electron_density_of_states_mass_mₑ": 7.8, "effective_density_of_conduction_states_at_300_K_per_cm3": 5.5e+20, "conduction_bottom_at": "zone-boundary point k = (0, 0, 0.5)", "distance_to_the_next_conduction_band_of_its_spin_eV": 0.0, "distance_to_the_conduction_bottom_of_the_other_spin_eV": 0.28, "hole_mass_mₑ": 40, "hole_masses_by_direction_mₑ": {"along b": 25, "at 3° from c": 33, "at 3° from the normal to the bc plane": "over 50"}, "hole_mass_within_layers_mₑ": 29, "hole_density_of_states_mass_mₑ": 11, "effective_density_of_valence_states_at_300_K_per_cm3": 8.8e+20, "valence_top_at": "zone-boundary point k = (1, 0, 0)", "distance_to_the_next_valence_band_of_its_spin_eV": 0.0, "distance_to_the_valence_top_of_the_other_spin_eV": 0.16}, "structure": {"cell": {"a": 14.228, "b": 7.04, "c": 11.25, "beta": 117.32}, "sites": [["Co", "4e", 0.25, 0.25, 0], ["C", "4i", 0.1247, 0, 0.3659], ["C", "4i", 0.1312, 0, 0.6169], ["C", "4i", 0.1443, 0, 0.7567], ["C", "8j", 0.1238, 0.1719, 0.4267], ["C", "8j", 0.1272, 0.1705, 0.5517], ["C", "8j", 0.1454, 0.1535, 0.1788], ["O", "8j", 0.151, 0.1596, 0.811], ["N", "4i", 0.1324, 0, 0.244], ["N", "4i", 0.3393, 0, 0.0259], ["N", "4i", 0.4301, 0, 0.1082], ["N", "4i", 0.4827, 0, 0.8114], ["N", "8j", 0.1646, 0.0976, 0.0814], ["H", "8j", 0.12, 0.3055, 0.3773], ["H", "8j", 0.1272, 0.3027, 0.6012], ["H", "8j", 0.1389, 0.2993, 0.2028]], "relaxed_in": "r²SCAN+rVV10", "starting_structure": "a measured one from the Crystallography Open Database"}, "ground_state": {"method": "r²SCAN+rVV10", "program": "dft", "energy_above_hull_meV_per_atom": 270, "magnetic_order": "ferromagnetic", "kind_of_order_is_decided_in_this_method": false}, "notes_on_the_results": {"notes": ["Electrons, whose edge lies at the zone-boundary point k = (0, 0, 0.5): 16.3 mₑ along [10−1], 35.1 at 16° from [101] and 84 along b, with a harmonic mean of 29.5. Within the layers the mass runs from 20.1 mₑ along c to 84 along b, with a harmonic mean of 32.5, or 28.7 with the heavier counted as 50. Their density-of-states mass, that of one band with both spins which would hold as many carriers as all their valleys do, is 7.81 mₑ. At the edge's own wavevector, the next band of its spin lies 0.11 eV higher. Among the states within 0.1 eV of the edge, that vertical distance falls to zero. The other spin's edge lies about 0.28 eV higher.", "Holes, whose edge lies at the zone-boundary point k = (1, 0, 0): 25.3 mₑ along b, 32.8 at 3° from c and 200 at 3° from the normal to the bc plane, with a harmonic mean of 40.0. Within the layers the mass runs from 25.3 mₑ along b to 32.8 along c, with a harmonic mean of 28.6. Their density-of-states mass, that of one band with both spins which would hold as many carriers as all their valleys do, is 10.7 mₑ. At the edge's own wavevector, the next band of its spin lies 0.11 eV lower. Among the states within 0.1 eV of the edge, that vertical distance falls to zero. The other spin's edge lies about 0.16 eV lower.", "HSE06 puts the valence top at zone-boundary point k = (1, 0, −0.5), so the holes' masses may differ from these.", "HSE06 puts the conduction bottom in the other spin, so the electrons' masses may differ from these.", "The gap of these bands, 1.50 eV, is well under HSE06's, 3.12, but HSE06 can overstate the gaps of such compounds, so either may be the nearer.", "The remaining notes are on the crystal's structure and ground state.", "The magnetic order is undecided, since the lowest states are too close to rank with confidence."]}, "run_times": {"this_property": ["r²SCAN+rVV10 single point with band energies, 4 runs (48 atoms, 100 k-points, spin-polarised): from 47 s (bands at 36 k-points) to 2.1 min (bands at 320 k-points) on 16 vCPUs (AMD EPYC), summing to 6.5 min.", "BoltzTraP2, band interpolation and Boltzmann transport (48 atoms, 10 bands, 231 irreducible k-points): 7 s on 4 vCPUs (AMD EPYC).", "Together these used 1.7 vCPU-hours."]}}